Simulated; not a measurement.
{"formula": "Ba6AuP3", "space_group": "P2_1/m", "property": "refractive index and optical absorption", "method": {"name": "r²SCAN+rVV10 by independent particles, moved to HSE06's gap, without excitons, local fields, phonons or spin–orbit coupling", "program": "dft", "known_error": "In our tests on 54 crystals with direct gaps over 1.2 eV, it missed the refractive index measured below the gap by 3% on average, while Abbe numbers were about a quarter too high, and absorption near the edge was often only half the measured."}, "notes": ["If p, d or f levels of Au form a band edge, spin–orbit coupling mixes them, which can brighten a weak or forbidden transition, though not one that parity forbids, and can shrink the spread between polarisations.", "Coordinates of k are in the reciprocal axes of the conventional cell."], "caution": "The crystal's structure or ground state is in some doubt; see the notes after the results.", "values": {"refractive_index_at_long_wavelengths": 4.91, "electronic_permittivity": 24.1, "refractive_index_at_589_nm": 3.01, "refractive_index_at_589_nm_by_polarisation": {"at 6° from c": 2.67, "along b": 3.05, "nearly perpendicular to the bc plane": 3.28}, "birefringence_at_long_wavelengths": 2.106, "birefringence_at_589_nm": 0.603, "abbe_number": null, "onset_of_direct_absorption_at_1_per_μm_eV": 0.31, "onset_above_band_gap_eV": 0.09, "onset_of_direct_absorption_at_10_per_μm_eV": 0.54, "direct_absorption_at_589_nm_per_μm": 23, "efficiency_of_an_ideal_solar_cell_0.5_μm_thick_by_direct_absorption_percent": 1.9}, "structure": {"cell": {"a": 12.753, "b": 4.726, "c": 13.513, "beta": 108.76}, "sites": [["Ba", "2e", 0.0275, 0.25, 0.391], ["Ba", "2e", 0.0961, 0.25, 0.9371], ["Ba", "2e", 0.3793, 0.25, 0.5475], ["Ba", "2e", 0.5835, 0.25, 0.9127], ["Ba", "2e", 0.6874, 0.25, 0.2439], ["Ba", "2e", 0.7604, 0.25, 0.7163], ["Au", "2e", 0.4452, 0.25, 0.3148], ["P", "2e", 0.0694, 0.25, 0.1703], ["P", "2e", 0.3375, 0.25, 0.9156], ["P", "2e", 0.8173, 0.25, 0.4918]], "relaxed_in": "r²SCAN+rVV10", "starting_structure": "a calculated one from the Alexandria database"}, "ground_state": {"method": "r²SCAN+rVV10", "program": "dft", "energy_above_hull_meV_per_atom": 71, "magnetic_order": "none"}, "notes_on_the_results": {"notes": ["Every transition is moved up by 0.08 eV, which makes the least direct gap 0.31 eV, as in HSE06. The band gap in HSE06 is 0.22 eV, and without phonons nothing is absorbed between the two.", "The transition across r²SCAN+rVV10's least direct gap, at a point near k = (0.19, 0, 0.25), is weak: its Kane energy 2|p|²/m is 0.48 eV, as a mean over polarisations. The first transition at that point whose mean Kane energy is 1 eV or more lies 2.11 eV higher.", "Some polarisation reaches 1 per μm at 0.31 eV, and at 0.43 eV all of them do, a spread of 0.12 eV. The first polarisation lies at 4° from c and the last along b, 90° apart.", "Up to 7 eV, the mean ε₂, smoothed by 0.1 eV, has peaks of 29 at 0.7 eV, 9.4 at 2.9 eV and 5.6 at 5.1 eV.", "Light of 589 nm lies above the direct gap, so the index there is the real part of a complex one, which we haven't tested and which can change fast with the wavelength. The mean index doesn't rise from 656 nm to 486, where it is 3.14 and 2.89, so it has no Abbe number.", "Sunlight (AM1.5G) offers 69.0 mA/cm² above the band gap of 0.22 eV, of which a film 500 nm thick on a mirror, with no reflection at its front, absorbs 68.8 by direct transitions. With only the radiative loss of a perfect absorber with that gap, a film's efficiency would be 1.9%.", "Spin–orbit coupling, which is left out, widens the band gap by 0.05 eV, but hardly changes the least direct one.", "The onsets share the error of HSE06's gap. In our tests on 27 semiconductors to which it gave under 1 eV, HSE06 missed the measured gap by 0.2 eV on average.", "The remaining notes are on the crystal's structure and ground state.", "In r²SCAN+rVV10, a gap as narrow as this crystal's is often half the real one, or less."]}, "run_times": {"this_property": ["HSE06 single point with band energies, 3 runs (20 atoms, 18 k-points): from 78 s (bands at 10 k-points) to 89 s (bands at 12 k-points) on 32 vCPUs (Intel Xeon), summing to 4.1 min.", "r²SCAN+rVV10 single point with independent-particle optics (20 atoms, 48 k-points, 283 bands, k·p interpolation between the k-points): 62 s on 16 vCPUs (Intel Xeon).", "r²SCAN+rVV10 single point with independent-particle optics (20 atoms, 48 k-points, 1 k-point for the optics, 88 empty bands): 65 s on 16 vCPUs (Intel Xeon).", "Together these used 2.8 vCPU-hours."]}}